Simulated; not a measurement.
{"formula": "Na2UNp2S6", "space_group": "C2/m", "property": "band gap", "method": {"name": "HSE06, without phonons or spin–orbit coupling", "program": "dft", "known_error": "We have no test on such magnets, and in our tests on four magnetic dioxides of actinides HSE06 missed the measured gap by 0.3 eV on average."}, "notes": ["The least direct gap is taken within one spin.", "Spin–orbit coupling, which is left out, splits a partly filled f shell, and may change this gap markedly.", "Coordinates of k are in the reciprocal axes of the conventional cell.", "The remaining notes are on the crystal's structure and ground state.", "A partly filled 5f shell has several states in r²SCAN, and a calculation can end in one that is up to 0.1 eV per atom above the lowest, with another gap and another ranking of the magnetic orders.", "The ground state's moments on uranium and neptunium are the spins alone, without the orbital moments that spin–orbit coupling brings. The real moments on uranium and neptunium, and their order, may be quite different, or they may vanish.", "r²SCAN puts the filled 5f levels of uranium and neptunium too high and the empty ones too low, so the real gap may be much wider than r²SCAN's.", "r²SCAN+rVV10 can choose the wrong magnetic order, or give one to a crystal that really has none."], "caution": "The crystal's structure or ground state is in some doubt; see the notes after the results.", "structure": {"cell": {"a": 7.077, "b": 12.135, "c": 6.895, "beta": 109.8}, "sites": [["Na", "4g", 0, 0.1689, 0], ["U", "2c", 0, 0, 0.5], ["Np", "4h", 0, 0.3359, 0.5], ["S", "4i", 0.2468, 0, 0.2696], ["S", "8j", 0.2366, 0.1652, 0.7268]], "relaxed_in": "r²SCAN+rVV10", "starting_structure": "a calculated one from the Alexandria database"}, "values": {"band_gap_eV": 1.52, "gap_type": "indirect", "valence_top_at": "Γ", "conduction_bottom_at": "zone-boundary point k = (0.5, 0.5, −0.5)", "least_direct_gap_eV": 1.69, "least_direct_gap_at": "zone-boundary point k = (0, 1, 0)", "band_gap_with_spin_orbit_eV": null}, "ground_state": {"method": "r²SCAN+rVV10", "program": "dft", "energy_above_hull_meV_per_atom": 57, "band_gap_eV": 0.2, "band_gap_with_spin_orbit_eV": 0.18, "magnetic_order": "ferromagnetic", "kind_of_order_is_decided_in_this_method": false}, "notes_on_the_results": {"notes": ["Both edges belong to the majority spin.", "HSE06 with spin–orbit coupling isn't set up here for magnets. The change that the coupling makes in r²SCAN+rVV10 would leave a gap of 1.50 eV, but what it does to this partly filled shell there needn't hold in HSE06.", "The remaining notes are on the crystal's structure and ground state.", "The magnetic order is undecided, since an order that lay near or below parallel spins in rougher runs has no final run on this structure."]}, "run_times": {"this_property": ["HSE06 single point with band energies, 2 runs (11 atoms, 3×3×3 k-mesh, bands at 11 k-points, spin-polarised): 24 to 29 min each on 16 vCPUs (Intel Xeon).", "PBEsol+U single point, 2 runs (11 atoms, 8 k-points, spin-polarised): 23 to 85 s each on 4 vCPUs (Intel Xeon).", "PBEsol+U search for the lowest filling of the orbitals (11 atoms, 8 k-points, spin-polarised, light settings): 1.8 min on 4 vCPUs (Intel Xeon).", "Together these used 14 vCPU-hours."]}}